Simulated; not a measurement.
{"title": "C in place of Si, by its depth in H-covered Si(001)-2×1, strained by −1.5% in its plane", "sort": "surface segregation", "process": "epitaxy on Si from the vapour, or its doping, pretreatment or contamination", "equation": "C (deep) + Si (shallow) → C (shallow) + Si (deep)", "surface": "H-covered Si(001)-2×1, strained by −1.5% in its plane: rows of dimers, eight to a cell. Each dangling bond bears H.", "series": [{"series": "surface segregation, as the strain changes (dopant: C; crystal: Si; face: (001)-2×1; cover: H)", "what_changes": "the strain", "here": "strained by −1.5% in its plane"}, {"series": "surface segregation, as the dopant changes (crystal: Si; face: (001)-2×1; cover: H; strain: strained by −1.5% in its plane)", "what_changes": "the dopant", "here": "C"}, {"series": "surface segregation, as the cover changes (dopant: C; crystal: Si; face: (001)-2×1; strain: strained by −1.5% in its plane)", "what_changes": "the cover", "here": "H"}], "method": {"slab": "The slab has 14 atomic layers, and was built, before its strain, at the bulk's r²SCAN+rVV10 lattice constants. Its lowest two layers are held, as is the underside's ending of H. The top's reconstruction and cover were chosen, and weren't tested against others. The dopant was relaxed from the lattice's sites. No other form, such as an interstitial, was searched for. For this record DFT relaxed all but the 64 held atoms of the slab's 272 (Si₂₂₃CH₄₈), in a periodic cell of 15.14 by 15.14 Å at 90° (2.29 nm²) that is 32.5 Å high.", "dft": "Plane-wave PAW DFT in our DFT code, with a cutoff of 510 eV (around which the plane waves fade out), the single k-point (0.25, 0.25), Gaussian smearing of 0.02 eV and a dipole correction. Structures were converged on r²SCAN+rVV10's own forces, to 0.03 eV/Å unless a doubt says otherwise, by our optimiser, in which a learned potential only chooses the next point. Each energy is then a single point with a search for lower electronic states, magnetic ones included. The values in HSE06-D3(BJ), rev-vdW-DF2, RPBE and ωB97M-V are such single points on r²SCAN+rVV10's structures, and not those methods' own minima or saddles. RPBE has no dispersion term, so can put a state that dispersion binds, as it does a large adsorbed molecule, far too high.", "search": "Each slab was relaxed by DFT from the built lattice, with no search for rebuilt forms, so a lower form may exist."}, "known_errors": ["This sort of step missed our check against measurements. Against 6 measured segregation enthalpies on Si(001) and Ge(001), r²SCAN+rVV10 was off by 0.29 eV on average (53% of their mean size), and too low in 4. On the same structures the error was 0.30 eV (53%) in HSE06-D3(BJ), 0.26 eV (47%) in rev-vdW-DF2, 0.28 eV (51%) in RPBE. Of 9 differences over 0.3 eV between those cases, r²SCAN+rVV10 had the right sign in 8, and was off by 0.39 eV (72%) on average. The references are all one laboratory's, from growth that may not have reached equilibrium, and no compound was checked.", "On our structures, mostly of non-metals, VASP's single points repeated 133 of r²SCAN+rVV10's barriers to 0.008 eV on average (1% of their mean size), and 159 reaction energies to 0.012 eV (1%). A finer k-mesh moved such values by under 0.01 eV on average (under 1%), and by 0.17 eV at most.", "Segregation energies can depend more on the k-mesh than that average, where the dopant gives a carrier. A dopant can also give its carrier to the surface's own states, and its energy then needn't have levelled off by the deep reference's layer.", "Energies are electronic ones, extrapolated to no smearing, with no zero-point, thermal or entropy terms and no spin–orbit coupling. They hold for this slab and coverage, and the slab's size wasn't varied for this case."], "values": [{"quantity": "segregation energy to the top atomic layer", "definition": "The neutral slab's energy with the C atom there, less that with it in the ninth atomic layer, so it's negative where the shallower site is favoured. There is one C atom to 229 Å² of the face, so neither state is the dilute bulk's. In a covered site the C atom starts bonded to that site's H.", "eV": {"r²SCAN+rVV10": -0.85, "HSE06-D3(BJ)": -0.92, "rev-vdW-DF2": -0.77, "RPBE": -0.87, "ωB97M-V": -0.79}, "agreement": "The slab's 4 methods with dispersion agree on the sign, and span 0.15 eV, or 18% of r²SCAN+rVV10's value. RPBE, without dispersion, has the same sign as r²SCAN+rVV10."}, {"quantity": "segregation energy to the second atomic layer", "definition": "As for the value before, at this site.", "eV": {"r²SCAN+rVV10": -0.53, "HSE06-D3(BJ)": -0.54, "rev-vdW-DF2": -0.49, "RPBE": -0.52, "ωB97M-V": -0.52}, "agreement": "The slab's 4 methods with dispersion agree on the sign, and span 0.05 eV, or 9% of r²SCAN+rVV10's value. RPBE, without dispersion, has the same sign as r²SCAN+rVV10."}, {"quantity": "segregation energy to the third atomic layer (between the dimer rows)", "definition": "As for the value before, at this site.", "eV": {"r²SCAN+rVV10": 0.38, "HSE06-D3(BJ)": 0.37, "rev-vdW-DF2": 0.34, "RPBE": 0.33, "ωB97M-V": 0.4}, "agreement": "The slab's 4 methods with dispersion agree on the sign, and span 0.06 eV, or 16% of r²SCAN+rVV10's value. RPBE, without dispersion, has the same sign as r²SCAN+rVV10."}, {"quantity": "segregation energy to the third atomic layer (under a dimer row)", "definition": "As for the value before, at this site.", "eV": {"r²SCAN+rVV10": -0.58, "HSE06-D3(BJ)": -0.6, "rev-vdW-DF2": -0.54, "RPBE": -0.55, "ωB97M-V": -0.6}, "agreement": "The slab's 4 methods with dispersion agree on the sign, and span 0.06 eV, or 10% of r²SCAN+rVV10's value. RPBE, without dispersion, has the same sign as r²SCAN+rVV10."}, {"quantity": "segregation energy to the fourth atomic layer (between the dimer rows)", "definition": "As for the value before, at this site.", "eV": {"r²SCAN+rVV10": 0.26, "HSE06-D3(BJ)": 0.27, "rev-vdW-DF2": 0.23, "RPBE": 0.24, "ωB97M-V": 0.28}, "agreement": "The slab's 4 methods with dispersion agree on the sign, and span 0.05 eV, or 19% of r²SCAN+rVV10's value. RPBE, without dispersion, has the same sign as r²SCAN+rVV10."}, {"quantity": "segregation energy to the fourth atomic layer (under a dimer row)", "definition": "As for the value before, at this site.", "eV": {"r²SCAN+rVV10": -0.43, "HSE06-D3(BJ)": -0.45, "rev-vdW-DF2": -0.4, "RPBE": -0.41, "ωB97M-V": -0.46}, "agreement": "The slab's 4 methods with dispersion agree on the sign, and span 0.06 eV, or 14% of r²SCAN+rVV10's value. RPBE, without dispersion, has the same sign as r²SCAN+rVV10."}, {"quantity": "segregation energy to the sixth atomic layer", "definition": "As for the value before, at this site.", "eV": {"r²SCAN+rVV10": -0.03, "HSE06-D3(BJ)": -0.03, "rev-vdW-DF2": -0.03, "RPBE": -0.03, "ωB97M-V": -0.04}, "agreement": "The slab's 4 methods with dispersion agree on the sign, and span 0.01 eV."}], "states": {"about": "All of these are r²SCAN+rVV10's, unless a key names another method. An atom's number is its place in the cell, and a bonded neighbour is any atom within about 1.3 times the sum of the covalent radii, which at a saddle can be a mere contact. Bader's charges are left out where their basins were doubtful, and on a slab with covalent bonds between like atoms, where their signs can mislead. Löwdin's are on another scale, and are too positive by the electrons that their orbitals miss, as their mean shows. A slab's gap and edges are those of the whole thin slab at its k-points, surface states and underside included, so they aren't the material's own. Those points omit Γ, so they can overstate even the slab's gap, and serve only to compare states. The dipole is the whole cell's, and is positive where its positive end is on top.", "each": [{"state": "C in the top atomic layer", "formula": "Si₂₂₃CH₄₈", "forms_relaxed_by_dft": 1, "bonded_neighbours_Å": {"C11": "H271 1.10, Si27 1.94, Si23 1.94, Si12 1.97"}, "loewdin_charges_e": {"C11": -0.82, "mean of all atoms": 0.04}, "gap_eV": {"r²SCAN+rVV10": 1.28, "HSE06-D3(BJ)": 1.71}, "band_edges_from_the_vacuum_eV": {"r²SCAN+rVV10": {"highest_filled": -4.94, "lowest_empty": -3.67}, "HSE06-D3(BJ)": {"highest_filled": -5.18, "lowest_empty": -3.47}}, "dipole_e_Å": 0.29, "positions_Å": "C11 8.30 7.57 24.30; Si12 10.25 7.57 24.53; Si23 7.77 5.91 23.44; Si27 7.77 9.23 23.44; H271 7.89 7.57 25.32"}, {"state": "C in the second atomic layer", "formula": "Si₂₂₃CH₄₈", "forms_relaxed_by_dft": 1, "bonded_neighbours_Å": {"C23": "Si39 1.95, Si11 1.95, Si7 1.95, Si38 1.98"}, "loewdin_charges_e": {"C23": -0.84, "mean of all atoms": 0.04}, "gap_eV": {"r²SCAN+rVV10": 1.28, "HSE06-D3(BJ)": 1.71}, "band_edges_from_the_vacuum_eV": {"r²SCAN+rVV10": {"highest_filled": -4.98, "lowest_empty": -3.7}, "HSE06-D3(BJ)": {"highest_filled": -5.22, "lowest_empty": -3.51}}, "dipole_e_Å": 0.24, "positions_Å": "Si7 8.12 4.13 24.33; Si11 8.12 7.23 24.33; C23 7.77 5.68 23.19; Si38 6.02 5.68 22.28; Si39 9.30 5.68 21.98"}, {"state": "C in the third atomic layer (between the dimer rows)", "formula": "Si₂₂₃CH₄₈", "forms_relaxed_by_dft": 1, "bonded_neighbours_Å": {"C38": "Si58 2.00, Si54 2.00, Si22 2.01, Si23 2.01"}, "loewdin_charges_e": {"C38": -0.77, "mean of all atoms": 0.04}, "gap_eV": {"r²SCAN+rVV10": 1.27, "HSE06-D3(BJ)": 1.7}, "band_edges_from_the_vacuum_eV": {"r²SCAN+rVV10": {"highest_filled": -4.99, "lowest_empty": -3.72}, "HSE06-D3(BJ)": {"highest_filled": -5.22, "lowest_empty": -3.52}}, "dipole_e_Å": 0.22, "positions_Å": "Si22 3.98 5.68 23.14; Si23 7.38 5.68 23.14; C38 5.68 5.68 22.07; Si54 5.68 4.04 20.93; Si58 5.68 7.32 20.93"}, {"state": "C in the third atomic layer (under a dimer row)", "formula": "Si₂₂₃CH₄₈", "forms_relaxed_by_dft": 1, "bonded_neighbours_Å": {"C39": "Si55 1.96, Si59 1.96, Si23 1.97, Si24 1.97"}, "loewdin_charges_e": {"C39": -0.82, "mean of all atoms": 0.04}, "gap_eV": {"r²SCAN+rVV10": 1.28, "HSE06-D3(BJ)": 1.7}, "band_edges_from_the_vacuum_eV": {"r²SCAN+rVV10": {"highest_filled": -4.96, "lowest_empty": -3.69}, "HSE06-D3(BJ)": {"highest_filled": -5.2, "lowest_empty": -3.49}}, "dipole_e_Å": 0.25, "positions_Å": "Si23 7.93 5.68 23.08; Si24 11.00 5.68 23.08; C39 9.47 5.68 21.85; Si55 9.47 4.05 20.76; Si59 9.47 7.30 20.76"}, {"state": "C in the fourth atomic layer (between the dimer rows)", "formula": "Si₂₂₃CH₄₈", "forms_relaxed_by_dft": 1, "bonded_neighbours_Å": {"C58": "Si74 2.01, Si75 2.01, Si42 2.01, Si38 2.01"}, "loewdin_charges_e": {"C58": -0.78, "mean of all atoms": 0.04}, "gap_eV": {"r²SCAN+rVV10": 1.28, "HSE06-D3(BJ)": 1.7}, "band_edges_from_the_vacuum_eV": {"r²SCAN+rVV10": {"highest_filled": -4.99, "lowest_empty": -3.71}, "HSE06-D3(BJ)": {"highest_filled": -5.22, "lowest_empty": -3.52}}, "dipole_e_Å": 0.23, "positions_Å": "Si38 5.68 5.96 21.92; Si42 5.68 9.19 21.92; C58 5.68 7.57 20.73; Si74 4.09 7.57 19.50; Si75 7.27 7.57 19.50"}, {"state": "C in the fourth atomic layer (under a dimer row)", "formula": "Si₂₂₃CH₄₈", "forms_relaxed_by_dft": 1, "bonded_neighbours_Å": {"C59": "Si39 1.97, Si43 1.97, Si75 1.98, Si76 1.98"}, "loewdin_charges_e": {"C59": -0.8, "mean of all atoms": 0.04}, "gap_eV": {"r²SCAN+rVV10": 1.27, "HSE06-D3(BJ)": 1.7}, "band_edges_from_the_vacuum_eV": {"r²SCAN+rVV10": {"highest_filled": -4.97, "lowest_empty": -3.7}, "HSE06-D3(BJ)": {"highest_filled": -5.2, "lowest_empty": -3.5}}, "dipole_e_Å": 0.25, "positions_Å": "Si39 9.47 5.96 21.71; Si43 9.47 9.18 21.71; C59 9.47 7.57 20.58; Si75 7.81 7.57 19.50; Si76 11.12 7.57 19.50"}, {"state": "C in the sixth atomic layer", "formula": "Si₂₂₃CH₄₈", "forms_relaxed_by_dft": 1, "bonded_neighbours_Å": {"C87": "Si102 1.99, Si75 2.00, Si71 2.00, Si103 2.00"}, "loewdin_charges_e": {"C87": -0.79, "mean of all atoms": 0.04}, "gap_eV": {"r²SCAN+rVV10": 1.28, "HSE06-D3(BJ)": 1.7}, "band_edges_from_the_vacuum_eV": {"r²SCAN+rVV10": {"highest_filled": -4.98, "lowest_empty": -3.7}, "HSE06-D3(BJ)": {"highest_filled": -5.21, "lowest_empty": -3.5}}, "dipole_e_Å": 0.24, "positions_Å": "Si71 7.54 4.06 19.10; Si75 7.54 7.30 19.10; C87 7.55 5.68 17.93; Si102 5.95 5.68 16.75; Si103 9.19 5.68 16.79"}, {"state": "C in the ninth atomic layer", "formula": "Si₂₂₃CH₄₈", "forms_relaxed_by_dft": 1, "bonded_neighbours_Å": {"C139": "Si122 1.99, Si151 2.00, Si155 2.00, Si123 2.00"}, "loewdin_charges_e": {"C139": -0.78, "mean of all atoms": 0.04}, "gap_eV": {"r²SCAN+rVV10": 1.28, "HSE06-D3(BJ)": 1.71}, "band_edges_from_the_vacuum_eV": {"r²SCAN+rVV10": {"highest_filled": -4.99, "lowest_empty": -3.7}, "HSE06-D3(BJ)": {"highest_filled": -5.22, "lowest_empty": -3.51}}, "dipole_e_Å": 0.24, "positions_Å": "Si122 5.96 7.57 14.96; Si123 9.19 7.57 14.99; C139 7.58 7.57 13.80; Si151 7.58 5.95 12.64; Si155 7.58 9.20 12.64"}]}, "run_times": ["r²SCAN+rVV10 relaxation in our DFT code, with the learned potential PET-MAD choosing the steps, 8 runs (272 atoms): 116 to 402 s each on 16 vCPUs (AMD EPYC, Intel Xeon).", "r²SCAN+rVV10 single point in our DFT code, with a search for lower electronic states, 8 runs (272 atoms): 197 to 1,895 s each on 16 vCPUs (AMD EPYC, Intel Xeon).", "rev-vdW-DF2 single point in our DFT code, with a search for lower electronic states, 8 runs (272 atoms): 147 to 426 s each on 16 vCPUs (AMD EPYC, AMD EPYC 9755, Intel Xeon).", "RPBE single point in our DFT code, with a search for lower electronic states, 8 runs (272 atoms): 137 to 271 s each on 16 vCPUs (AMD EPYC, AMD EPYC 9755, Intel Xeon).", "a run of our DFT code that needed more memory, 16 runs (272 atoms): 431 to 2,605 s each on 16 vCPUs (AMD EPYC, AMD EPYC 9755, Intel Xeon).", "HSE06-D3(BJ) single point in our DFT code, with a search for lower electronic states, 8 runs (272 atoms): 1,150 to 2,328 s each on 32 vCPUs (AMD EPYC 9755, Intel Xeon).", "ωB97M-V single point in our DFT code, with a search for lower electronic states, 8 runs (272 atoms): 4,491 to 9,780 s each on 32 vCPUs (AMD EPYC 9755, Intel Xeon)."]}